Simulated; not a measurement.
{"title": "On chlorinated monoclinic HfO₂(-111), with 9.2 Cl per nm², one Hf atom takes 1 CH₃CN", "sort": "ligand addition", "process": "A model of a step in thermal atomic layer etching. Materials and reagents are varied systematically, so this pair needn't be a known or workable etch.", "surface": "chlorinated monoclinic HfO₂(-111), with 9.2 Cl per nm². The reacting atom is one of the top Hf atoms, chosen for its bonds to Cl. As prepared it has 4 O and 3 Cl as neighbours, of which no Cl is terminal. But the starting surface here is a rebuilt form that a search found, 0.76 eV below the prepared one in r²SCAN+rVV10, in which the Hf atom has already come out onto the surface, 3.2 Å from its site, and has 5 Cl and 1 O as neighbours. Some O and Cl have also changed sites.", "notation": "Each energy is that of its equation's right side less the left, so it's negative where energy is released. What isn't in square brackets is a gas.", "series": [{"series": "On chlorides, heavier halides and chlorinated surfaces, a metal atom takes 1 CH₃CN", "what_changes": "the surface", "here": "chlorinated monoclinic HfO₂(-111), with 9.2 Cl per nm²"}, {"series": "On chlorinated monoclinic HfO₂(-111), with 9.2 Cl per nm², one Hf atom takes 1 of a neutral base", "what_changes": "the ligand", "here": "CH₃CN"}, {"series": "On chlorinated monoclinic HfO₂(-111), with 9.2 Cl per nm², one Hf atom takes one CH₃CN after another", "what_changes": "their number", "here": 1}], "method": {"slab": "The slab was cut from the bulk crystal, with 3 trilayers, of which the lowest is held. Some of the top layer's O were each exchanged for two Cl, at places that were sought with the learned potential PET-MAD and ranked in r²SCAN+rVV10. Its back has the same ending, which is held too. For this record DFT relaxed all but the 42 held atoms of the slab's 120 (Hf₃₆O₆₀Cl₂₄), in a periodic cell of 11.87 by 12.09 Å at 114° (1.31 nm²) that is 30 Å high.", "dft": "Plane-wave PAW DFT in our DFT code, with a cutoff of 570 eV (around which the plane waves fade out), the Γ point alone, Gaussian smearing of 0.02 eV and a dipole correction. Each gas is one molecule in a box, at the same cutoff. Structures were converged on r²SCAN+rVV10's own forces, to 0.03 eV/Å unless a doubt says otherwise, by our optimiser, in which a learned potential only chooses the next point. Each energy is then a single point with a search for lower electronic states, magnetic ones included. The values in HSE06-D3(BJ), rev-vdW-DF2, RPBE and ωB97M-V are such single points on r²SCAN+rVV10's structures, and not those methods' own minima or saddles. RPBE has no dispersion term, so can put a state that dispersion binds, as it does a large adsorbed molecule, far too high.", "search": "Each changed surface was searched with the potential PET-MAD-S 1.6, learned from r²SCAN without spin, with D3(BJ) added, in 288 to 528 relaxations from random starts, short hot dynamics, ligands placed anew and hops of anions. Only forms in which every ligand is whole and bonded to the reacting atom, and no other metal atom has moved by over 1.6 Å, were counted. Those counts include a deeper search, from new starts and with more moves of anions, for the starting surface, the surface with 1 CH₃CN on its Hf atom and the surface without its Hf atom and 4 Cl. The prepared surface stays the start unless DFT puts another form over 0.1 eV lower. The vacancy was also searched without the limit on moves, which gained 0.1 eV at most. More starts were then made from these states' forms and their relatives' (with other ligands, or more or fewer, on this slab or a like one), and most were first relaxed and ranked with a second learned potential. Such a start led DFT to the given form of [the starting surface] and [the surface with 1 CH₃CN on its Hf atom]. This record's counts and times leave out that ranking, and the starts that weren't kept. Molecules' shapes and spins were searched with the learned potential OrbMol-v2. DFT relaxed the lowest one or few of each, and its own lowest is given. A lower form may exist."}, "known_errors": ["This sort of step hasn't been checked against measurements on surfaces.", "A search with twice the effort and another seed led DFT to a form of one of the changed surfaces over 0.1 eV lower in 11 of 46 repeated cases (by up to 1.33 eV). Those repeats were made without any deeper search. On halides, slabs with 1.5 to 2.1 times the atoms changed 12 cases' energies by 0.076 eV on average (2.1% of their mean size), and by at most 0.22. VASP, on the same structures and where it found the same total moments, changed 26 cases' energies by 0.035 eV on average (1.3% of their mean size), and by at most 0.18. A finer k-mesh changed 24 cases' energies by 0.007 eV on average (0.2% of their mean size), and by at most 0.08.", "With two or more ligands on the atom, one search alone can miss a far lower form. ", "Molecules and crystals passed our check of the changes between like cases, against measured or tabulated enthalpies, which include the vibrations that these energies lack. r²SCAN+rVV10's mean errors, with their shares of the enthalpies' mean size, were 0.17 eV (5%) for 19 sublimations of halides, 0.10 eV (9%) for 13 gaseous dimers and adducts, 0.31 eV (33%) for 9 gas reactions that each exchange two to four F for Cl (half of it from InF₃ alone) and 0.33 eV (35%) for 4 reactions that form gaseous acetylacetonates. In the first two groups its values mostly lie above the enthalpies. On r²SCAN+rVV10's structures the four shares were 4, 8, 50 and 52% in HSE06-D3(BJ); 11, 10, 39 and 46% in rev-vdW-DF2; 43, 42, 41 and 53% in RPBE; 4, 5, 35 and 24% in ωB97M-V.", "Energies are electronic ones, extrapolated to no smearing, with no zero-point, thermal or entropy terms and no spin–orbit coupling. They hold for this slab and coverage, and the slab's size wasn't varied for this case.", "These are differences between minima. No barrier was calculated, nor any decomposition of the ligands, and each gas is the one written molecule, though some would condense or form larger ones."], "doubts": ["Its Cl are crowded, as close as about 3 Å, so taking one off also releases strain."], "values": [{"quantity": "energy to take up the last ligand", "definition": "[the starting surface] + CH₃CN → [the surface with 1 CH₃CN on its Hf atom]", "eV": {"r²SCAN+rVV10": -0.66, "HSE06-D3(BJ)": -0.62, "rev-vdW-DF2": -0.56, "RPBE": 0.04, "ωB97M-V": -0.68}, "agreement": "The 4 methods with dispersion agree on the sign, and span 0.12 eV, or 18% of r²SCAN+rVV10's value. RPBE, without dispersion, has the opposite sign to r²SCAN+rVV10."}, {"quantity": "energy for the atom to leave with its ligands", "definition": "[the surface with 1 CH₃CN on its Hf atom] → [the surface without its Hf atom and 4 Cl] + HfCl₄(CH₃CN)", "eV": {"r²SCAN+rVV10": 2.16, "HSE06-D3(BJ)": 2.42, "rev-vdW-DF2": 1.74, "RPBE": -0.4, "ωB97M-V": 2.44}, "agreement": "The 4 methods with dispersion agree on the sign, and span 0.70 eV, or 32% of r²SCAN+rVV10's value. RPBE, without dispersion, has the opposite sign to r²SCAN+rVV10."}, {"quantity": "energy for the atom to leave as its plain halide", "definition": "[the starting surface] → [the surface without its Hf atom and 4 Cl] + HfCl₄", "eV": {"r²SCAN+rVV10": 2.27, "HSE06-D3(BJ)": 2.53, "rev-vdW-DF2": 1.85, "RPBE": 0.02, "ωB97M-V": 2.51}, "agreement": "The 4 methods with dispersion agree on the sign, and span 0.68 eV, or 30% of r²SCAN+rVV10's value."}, {"quantity": "energy of the whole removal from this site", "definition": "[the starting surface] + CH₃CN → [the surface without its Hf atom and 4 Cl] + HfCl₄(CH₃CN)", "eV": {"r²SCAN+rVV10": 1.51, "HSE06-D3(BJ)": 1.79, "rev-vdW-DF2": 1.18, "ωB97M-V": 1.76}}], "notes": ["Around the vacancy, 1 of the surface's own O has changed site. That state's energy includes this, on which the methods can differ much."], "states": {"about": "All of these are r²SCAN+rVV10's, unless a key names another method. An atom's number is its place in the cell, and a bonded neighbour is any atom within about 1.3 times the sum of the covalent radii. A slab's gap and edges are those of the whole thin slab at its k-points, surface states and underside included, so they aren't the material's own. Where a molecule has no bound empty level, its LUMO is a state of its box. The dipole is the whole cell's, and is positive where its positive end is on top. Numbers differ from state to state. Positions are those of the reacting atom, its ligands and their bonded neighbours, or of the atoms around a vacancy, with the vacuum along +z.", "each": [{"state": "the starting surface", "formula": "Hf₃₆O₆₀Cl₂₄", "other_starts_relaxed_by_dft_lie_higher_by_eV": [0.72, 0.72, 0.75, 0.76], "bonded_neighbours_Å": {"Hf107": "O104 2.06, Cl109 2.29, Cl110 2.34, Cl120 2.50, Cl114 2.52, Cl116 2.86"}, "bonds_that_tie_it_to_the_surface_Å": {"Hf107": [2.06, 2.5, 2.52, 2.86]}, "bader_charges_e": {"Hf107": 2.5}, "gap_eV": {"r²SCAN+rVV10": 3.55, "HSE06-D3(BJ)": 4.51}, "band_edges_from_the_vacuum_eV": {"r²SCAN+rVV10": {"highest_filled": -7.9, "lowest_empty": -4.36}, "HSE06-D3(BJ)": {"highest_filled": -8.5, "lowest_empty": -4.0}}, "dipole_e_Å": -0.1, "positions_Å": "O104 6.71 9.08 15.71; Hf107 6.29 8.54 17.65; Cl109 7.94 8.76 19.23; Cl110 4.61 7.65 19.00; Cl114 7.03 6.25 16.92; Cl116 3.93 8.69 16.04; Cl120 5.54 10.93 17.63"}, {"state": "the surface with 1 CH₃CN on its Hf atom", "formula": "Hf₃₆C₂H₃NO₆₀Cl₂₄", "other_starts_relaxed_by_dft_lie_higher_by_eV": [0.08, 0.1, 0.46, 1.03], "bonded_neighbours_Å": {"Hf107": "O104 2.07, N121 2.22, Cl109 2.33, Cl110 2.37, Cl120 2.48, Cl115 2.72"}, "bonds_that_tie_it_to_the_surface_Å": {"Hf107": [2.07, 2.48, 2.72]}, "ligands'_bonds_to_metal_atoms_Å": ["CH₃CN: N121–Hf107 2.22"], "bader_charges_e": {"Hf107": 2.56, "N121": -1.45, "sum over the ligands": 0.07}, "gap_eV": {"r²SCAN+rVV10": 3.65, "HSE06-D3(BJ)": 4.64}, "band_edges_from_the_vacuum_eV": {"r²SCAN+rVV10": {"highest_filled": -7.19, "lowest_empty": -3.54}, "HSE06-D3(BJ)": {"highest_filled": -7.81, "lowest_empty": -3.18}}, "dipole_e_Å": 0.48, "positions_Å": "O104 6.80 9.26 15.95; Hf107 6.88 9.48 18.01; Cl109 5.29 8.13 19.04; Cl110 7.51 10.80 19.87; Cl115 9.11 10.67 17.02; Cl120 5.24 11.27 17.52; N121 8.38 8.01 18.74; C122 8.86 7.06 19.19; C123 9.36 5.85 19.77; H124 8.75 5.60 20.64; H125 9.27 5.06 19.01; H126 10.40 5.97 20.04"}, {"state": "CH₃CN", "formula": "C₂H₃N", "bader_charges_e": {"N1": -1.26}}, {"state": "the surface without its Hf atom and 4 Cl", "formula": "Hf₃₅O₆₀Cl₂₀", "other_starts_relaxed_by_dft_lie_higher_by_eV": [0.0, 0.34, 0.34, 0.5], "bonded_neighbours_Å": {"Cl115": "Hf94 2.48, Hf101 2.60", "O104": "Hf88 1.93, Hf101 1.98", "Hf101": "O104 1.98, O98 1.98, O77 2.00, O93 2.15, O87 2.29, Cl115 2.60", "Hf94": "O99 2.06, O85 2.11, O82 2.12, O93 2.16, O73 2.22, Cl115 2.48, Cl111 2.68", "Cl108": "Hf59 2.53, Hf89 2.55", "Cl109": "Hf95 2.54, Hf100 2.62", "Hf89": "O105 2.04, O80 2.05, O85 2.20, O83 2.25, O71 2.34, Cl114 2.38, Cl108 2.55", "Hf88": "O104 1.93, O84 2.08, O92 2.14, O79 2.20, O72 2.24, O87 2.26, Cl113 2.69"}, "gap_eV": {"r²SCAN+rVV10": 3.48, "HSE06-D3(BJ)": 4.45}, "dipole_e_Å": 0.34, "positions_Å": "Hf88 2.24 9.04 14.48; Hf89 7.80 5.41 14.71; Hf94 8.46 9.37 14.71; Hf101 5.12 10.62 14.81; O104 3.85 9.27 15.52; Cl108 5.81 6.82 13.96; Cl109 3.71 5.14 16.27; Cl115 6.57 9.03 16.29"}, {"state": "HfCl₄(CH₃CN)", "formula": "HfC₂H₃NCl₄", "bonded_neighbours_Å": {"Hf1": "Cl2 2.33, Cl5 2.34, Cl4 2.34, Cl3 2.34, N6 2.35"}, "bader_charges_e": {"Hf1": 2.46, "Cl2": -0.63, "Cl3": -0.63, "Cl4": -0.63, "Cl5": -0.62, "N6": -1.38}, "homo_lumo_gap_eV": {"r²SCAN+rVV10": 5.0, "HSE06-D3(BJ)": 5.94}, "positions_Å": "Hf1 9.52 7.58 11.50; Cl2 10.63 7.43 13.54; Cl3 10.87 6.12 10.27; Cl4 9.80 9.88 11.14; Cl5 7.43 6.82 12.20; N6 8.40 7.74 9.43; C7 7.85 7.82 8.43; C8 7.16 7.92 7.17; H9 7.17 8.95 6.83; H10 6.13 7.59 7.29; H11 7.65 7.29 6.43"}, {"state": "HfCl₄", "formula": "HfCl₄", "bonded_neighbours_Å": {"Hf1": "Cl5 2.30, Cl4 2.30, Cl2 2.30, Cl3 2.30"}, "bader_charges_e": {"Hf1": 2.39, "Cl5": -0.6}}]}, "run_times": ["r²SCAN+rVV10 relaxation in our DFT code, with the learned potential PET-MAD choosing the steps, 22 runs (115 to 126 atoms): 49 to 211 s each on 16 vCPUs (AMD EPYC, AMD EPYC 9755, Intel Xeon).", "r²SCAN+rVV10 single point in our DFT code, with a search for lower electronic states, 22 runs (115 to 126 atoms): 109 to 930 s each on 16 vCPUs (AMD EPYC, AMD EPYC 9755, Intel Xeon).", "search for low forms with the learned potential PET-MAD and D3(BJ), 4 runs (115 to 126 atoms): 769 to 2,936 s each on 16 vCPUs (AMD EPYC, Intel Xeon).", "search for low forms with the learned potential PET-MAD and D3(BJ), 3 runs (115 to 120 atoms): 1,703 to 2,134 s each on 32 vCPUs (AMD EPYC, Intel Xeon).", "rev-vdW-DF2 single point in our DFT code, with a search for lower electronic states, 4 runs (115 to 126 atoms): 59 to 180 s each on 16 vCPUs (AMD EPYC, AMD EPYC 9755).", "RPBE single point in our DFT code, with a search for lower electronic states, 4 runs (115 to 126 atoms): 42 to 153 s each on 16 vCPUs (AMD EPYC, AMD EPYC 9755).", "HSE06-D3(BJ) single point in our DFT code, with a search for lower electronic states, 2 runs (120 to 126 atoms): 22 to 27 s each on one H100.", "ωB97M-V single point in our DFT code, with a search for lower electronic states, 2 runs (120 to 126 atoms): 77 to 87 s each on one H100.", "search for a molecule's low forms with the learned potential OrbMol-v2, 3 runs (5 to 11 atoms): 9 to 13 s each on 8 vCPUs (AMD EPYC, Intel Xeon).", "r²SCAN+rVV10 relaxation of a molecule in our DFT code, with the learned potential OrbMol-v2 choosing the steps, 3 runs (5 to 11 atoms): 17 to 48 s each on 16 vCPUs (AMD EPYC).", "r²SCAN+rVV10 single point of a molecule in our DFT code, with a search for lower electronic states, 2 runs (5 to 6 atoms): 41 to 62 s each on 8 vCPUs (AMD EPYC, Intel Xeon).", "rev-vdW-DF2 single point of a molecule in our DFT code, with a search for lower electronic states, 2 runs (5 to 6 atoms): 23 to 24 s each on 8 vCPUs (AMD EPYC).", "RPBE single point of a molecule in our DFT code, with a search for lower electronic states, 2 runs (5 to 6 atoms): 12 s each on 8 vCPUs (AMD EPYC).", "HSE06-D3(BJ) single point of a molecule in our DFT code, with a search for lower electronic states (6 atoms): 26 s on 8 vCPUs (AMD EPYC).", "a run of our DFT code that needed more memory (6 atoms): 226 s on 8 vCPUs (Intel Xeon).", "ωB97M-V single point of a molecule in our DFT code, with a search for lower electronic states, 2 runs (6 to 11 atoms): 77 to 640 s each on 16 vCPUs (AMD EPYC, Intel Xeon).", "HSE06-D3(BJ) single point in our DFT code, with a search for lower electronic states (115 atoms): 23 s on one H200.", "ωB97M-V single point in our DFT code, with a search for lower electronic states (115 atoms): 60 s on one H200.", "r²SCAN+rVV10 single point of a molecule in our DFT code, with a search for lower electronic states (11 atoms): 111 s on 16 vCPUs (AMD EPYC).", "rev-vdW-DF2 single point of a molecule in our DFT code, with a search for lower electronic states (11 atoms): 56 s on 16 vCPUs (Intel Xeon).", "RPBE single point of a molecule in our DFT code, with a search for lower electronic states (11 atoms): 43 s on 16 vCPUs (Intel Xeon).", "HSE06-D3(BJ) single point of a molecule in our DFT code, with a search for lower electronic states (11 atoms): 10 s on one H200.", "HSE06-D3(BJ) single point of a molecule in our DFT code, with a search for lower electronic states (5 atoms): 12 s on one H100.", "ωB97M-V single point of a molecule in our DFT code, with a search for lower electronic states (5 atoms): 16 s on one H200.", "HSE06-D3(BJ) single point in our DFT code, with a search for lower electronic states (115 atoms): 547 s on 16 vCPUs (AMD EPYC).", "ωB97M-V single point in our DFT code, with a search for lower electronic states (115 atoms): 2,744 s on 16 vCPUs (AMD EPYC)."]}